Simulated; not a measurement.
{"layers_of": "O", "formula": "O", "series": "Only the coverage changes.", "face": "TaSi₂(10-12)", "about": "Part of a network of reactions for the thermal atomic layer deposition of TaSi2 on itself. The slab was cut from the crystal at rev-vdW-DF2's lattice (a = 4.800, c = 6.586 Å), and is 7.6 Å thick, with its lowest 52% of atoms held and Si outermost. In rev-vdW-DF2 it had the lowest surface energy of 24 endings of 6 low-index faces that aren't polar, each in its smallest cell, at chemical potentials midway between those of the film's equilibria with its two neighbouring solids. In rev-vdW-DF2's tests of this slab with Cl, CO and an adatom, a finer k-mesh than the energies' moved an energy of adsorption by up to 0.009 eV (0.6%), a wider cell (where the site was the same) by 0.01 eV (0.7%), and more held layers by 0.06 eV (3.8%), where the percentages are of those energies' mean size.", "method": "Plane-wave PAW DFT in our DFT code. rev-vdW-DF2 made the structures and vibrations, from starts that learned potentials proposed, and r²SCAN+rVV10, optB88-vdW and RPBE are single points on those structures. optB88-vdW is close kin to rev-vdW-DF2, so their agreement shows little. RPBE has no dispersion, so it binds large fragments too weakly, to the slab and to each other. A star marks what is adsorbed. Energies are electronic, with no zero-point energy unless they say so. PET-MAD ran with D3 dispersion. The slab is Ta27Si60, with its lowest 45 atoms held, in a cell of 1.53 nm² by 22.5 Å, with a dipole correction. Its k-mesh is 2×2 shifted for structures and 3×3 shifted for energies, which are extrapolated from a Gaussian smearing of 0.2 eV. Each energy had a search for lower electronic states. rev-vdW-DF2's also tested for a magnet, and the other methods have spin only where it found one. Each layer is the lowest that was found with every copy whole and touching the slab, and with no atom of the slab over about 1.8 Å from its site. It has to repeat with the cell, so an order that doesn't fit is missed. Copies may not come within bonding distance, of about 1.25 single bonds, except by metal, Si or B atoms, or as bare P. Nothing here tests a layer against breaking up, or against a compound of the film.", "known_errors": ["Against 9 binding energies of H, O and small molecules on Ru, Rh and Ir, derived from measurements, the mean absolute error was 0.33 eV (29% of the mean size) in rev-vdW-DF2, 0.49 (43%) in r²SCAN+rVV10, 0.33 (29%) in optB88-vdW and 0.29 (25%) in RPBE. In rev-vdW-DF2, all of them were too strong. RPBE's error is mostly that of NH₃ and two alkanes, which it binds too weakly or not at all. In rev-vdW-DF2, 7 differences between them of over 0.2 eV (0.61 on average) were 25% off, and 100% had the right sign. So rev-vdW-DF2 missed our pass mark (0.2 eV and 25%, with differences under 50% off and 85% right in sign). Trends between faces are barely tested. No measured case had a halogen, a precursor or a large ligand, or was on Mo or a compound.", "Against the 7 densest layers seen in vacuum on Ru and Rh, the mean absolute error was 0.10 of a layer (17% of the mean size) in rev-vdW-DF2, 0.14 (23%) in r²SCAN+rVV10, 0.10 (17%) in optB88-vdW and 0.08 (14%) in RPBE. Ours end where one more molecule binds by under 30 kT, partly at assumed temperatures, and Cl's and Br's were 56% and 31% too dense in rev-vdW-DF2, though slow sticking may limit the measured ones. Against 2 measured falls of binding with coverage on Ru, the mean absolute error was 0.18 eV (41% of the mean size) in rev-vdW-DF2, 0.15 (34%) in r²SCAN+rVV10, 0.18 (40%) in optB88-vdW and 0.07 (16%) in RPBE. So rev-vdW-DF2 met our pass mark (20% in the layers, and 0.2 eV and 50% in the falls). No measured case was of a large ligand, or on Mo or a compound.", "For 42 random fragments and faces, a search twice as long from another seed differed by 0.010 eV a copy on average over 216 counts (4% of their mean change with coverage), and 0.24 at worst, where no atom of the slab had moved by over 0.8 Å. Where one had, it was 0.037 eV a copy on average over 69 counts (11% of their mean change with coverage), and 0.23 at worst.", "In 54 random cases with no spin in the narrower cells, VASP's r²SCAN+rVV10 gave the changes in a copy's mean energy with coverage within 0.011 eV of this program's on average (2.4% of their mean size), and 0.05 eV at worst."], "search": "At each count the learned potential PET-MAD began 64 to 96 relaxations, of ordered and random arrangements and of changes to the lowest. Another learned potential also ranked the lowest, with short anneals. DFT relaxed up to 4 of each count, and a lower one may exist.", "reaction": "½ O2(g) → O*", "how_to_read": "A further copy's energy is the mean for those added since the row before. Structures have z from the clean slab's highest atom. Only the last listed copy vibrates, with everything else still, and it needn't be a typical one.", "clean_face_in_rev-vdW-DF2": {"sides_Å": [[14.3, 0.0], [-4.64, 10.68]], "repeats_of_its_smallest_cell": 3, "work_function_eV": 4.94, "highest_atoms_Å": "Si 5.92 6.02 -2.36; Si 2.70 2.46 -2.36; Si 9.14 9.58 -2.36; Si 8.87 4.92 -1.91; Si 5.65 1.36 -1.91; Si -2.21 8.48 -1.91; Si 10.40 1.93 -1.41; Si 2.54 9.04 -1.41; Si -0.68 5.49 -1.41; Ta 6.73 8.53 -1.60; Ta 3.51 4.97 -1.60; Ta 0.29 1.41 -1.60; Ta 6.55 3.79 -1.23; Ta 3.32 0.23 -1.23; Ta 9.77 7.35 -1.23; Ta 7.91 0.91 -0.78; Ta 0.05 8.03 -0.78; Ta 11.13 4.47 -0.78; Si 12.21 0.26 -0.68; Si 4.35 7.38 -0.68; Si 1.12 3.83 -0.68; Si 7.38 6.23 -0.38; Si 4.16 2.67 -0.38; Si -3.71 9.79 -0.38; Si 4.90 9.77 -0.04; Si 1.68 6.21 -0.05; Si 12.76 2.65 -0.04; Si 8.87 3.31 0.00; Si 1.00 10.43 0.00; Si -2.22 6.87 0.00"}, "layers": [{"copies": 1, "per_nm²": 0.7, "each_further_copy_eV": {"rev-vdW-DF2": -3.91, "r²SCAN+rVV10": -3.99, "optB88-vdW": -4.04, "RPBE": -3.37, "range": "0.67 eV, 18% of their mean size (0.13 eV without RPBE)", "signs": "agree"}, "in_rev-vdW-DF2": {"copies_by_their_bonds": {"O to 1 Si and 2 Ta": 1}, "bonds_to_the_slab_Å": {"O–Si": "1.74", "O–Ta": "2.10 to 2.20"}, "mean_bader_charge_e": -1.42, "work_function_eV": 4.91, "largest_move_of_a_slab_atom_Å": 0.77, "the_last_copy's_wavenumbers_cm-1": "311 365 518", "structure_Å": "O 4.69 3.76 -0.12"}}, {"copies": 3, "per_nm²": 2.0, "each_further_copy_eV": {"rev-vdW-DF2": -3.88, "r²SCAN+rVV10": -3.99, "optB88-vdW": -4.01, "RPBE": -3.3, "range": "0.71 eV, 19% of their mean size (0.13 eV without RPBE)", "signs": "agree"}, "mean_of_all_copies_eV": {"rev-vdW-DF2": -3.89, "r²SCAN+rVV10": -3.99, "optB88-vdW": -4.02, "RPBE": -3.33}, "in_rev-vdW-DF2": {"copies_by_their_bonds": {"O to 1 Si and 2 Ta": 3}, "bonds_to_the_slab_Å": {"O–Si": "1.71", "O–Ta": "2.12 to 2.20"}, "to_the_nearest_other_copy_Å": "4.80", "mean_bader_charge_e": -1.43, "work_function_eV": 4.8, "largest_move_of_a_slab_atom_Å": 0.75, "the_last_copy's_wavenumbers_cm-1": "309 361 576", "structure_Å": "O 4.69 3.78 -0.13; O 1.47 0.22 -0.13; O 7.91 7.34 -0.13"}}, {"copies": 9, "per_nm²": 5.9, "mean_of_all_copies_eV": {"rev-vdW-DF2": -3.77, "r²SCAN+rVV10": -3.87, "optB88-vdW": -3.89, "RPBE": -3.24}, "in_rev-vdW-DF2": {"copies_by_their_bonds": {"O to 1 Si and 2 Ta": 4, "O to 2 Si": 3, "O to 2 Si and 1 Ta": 2}, "bonds_to_the_slab_Å": {"O–Si": "1.66 to 1.76", "O–Ta": "2.09 to 2.34"}, "to_the_nearest_other_copy_Å": "2.65 to 2.96", "mean_bader_charge_e": -1.54, "work_function_eV": 4.9, "largest_move_of_a_slab_atom_Å": 0.84, "the_last_copy_is_bonded": "O to 1 Si and 2 Ta", "the_last_copy's_wavenumbers_cm-1": "321 377 597", "structure_Å": "O 4.41 8.41 0.78; O 4.65 3.84 -0.09; O 0.26 2.90 0.14; O 6.59 9.82 0.20; O -0.06 9.91 0.39; O 5.10 1.65 1.35; O 1.49 0.22 -0.12; O 12.41 1.47 0.79; O 7.95 7.30 -0.12"}}, {"copies": 12, "per_nm²": 7.9, "mean_of_all_copies_eV": {"rev-vdW-DF2": -3.74, "r²SCAN+rVV10": -3.84, "optB88-vdW": -3.86, "RPBE": -3.2}, "in_rev-vdW-DF2": {"copies_by_their_bonds": {"O to 1 Si and 2 Ta": 6, "O to 2 Si": 3, "O to 2 Si and 1 Ta": 3}, "bonds_to_the_slab_Å": {"O–Si": "1.65 to 1.78", "O–Ta": "2.07 to 2.38"}, "to_the_nearest_other_copy_Å": "2.60 to 3.11", "mean_bader_charge_e": -1.53, "work_function_eV": 4.88, "largest_move_of_a_slab_atom_Å": 1.15, "the_last_copy_is_bonded": "O to 1 Si and 2 Ta", "the_last_copy's_wavenumbers_cm-1": "296 388 645", "structure_Å": "O 4.79 3.79 -0.15; O 5.91 6.39 1.23; O 8.00 7.29 -0.11; O -0.30 9.88 0.45; O 6.74 10.04 0.18; O 4.57 8.76 1.21; O 3.56 6.45 0.12; O 0.30 2.87 0.18; O 1.45 0.24 -0.10; O 11.49 8.75 1.37; O 7.69 2.77 0.33; O 10.99 6.35 0.37"}}, {"copies": 15, "per_nm²": 9.8, "mean_of_all_copies_eV": {"rev-vdW-DF2": -3.76, "r²SCAN+rVV10": -3.89, "optB88-vdW": -3.88, "RPBE": -3.24}, "in_rev-vdW-DF2": {"copies_by_their_bonds": {"O to 1 Si and 2 Ta": 6, "O to 2 Si": 5, "O to 2 Si and 1 Ta": 3, "O to 1 Si and 1 Ta": 1}, "bonds_to_the_slab_Å": {"O–Si": "1.60 to 1.76", "O–Ta": "2.06 to 2.37"}, "to_the_nearest_other_copy_Å": "2.57 to 3.00", "mean_bader_charge_e": -1.53, "work_function_eV": 5.06, "largest_move_of_a_slab_atom_Å": 1.18, "the_last_copy_is_bonded": "O to 1 Si and 2 Ta", "the_last_copy's_wavenumbers_cm-1": "326 385 708", "structure_Å": "O 0.27 2.98 0.14; O -1.13 7.62 0.97; O 10.74 8.90 1.29; O 7.69 2.75 0.31; O 6.62 9.87 0.25; O 1.45 0.30 -0.20; O 8.03 7.27 -0.13; O 3.61 6.39 0.11; O 5.95 6.36 1.25; O 4.71 3.80 -0.15; O 5.10 1.66 1.37; O -0.07 9.97 0.35; O 4.50 8.67 1.22; O 12.48 1.51 0.81; O 10.80 6.34 0.40"}}, {"copies": 18, "per_nm²": 11.8, "mean_of_all_copies_eV": {"rev-vdW-DF2": -3.73, "r²SCAN+rVV10": -3.89, "optB88-vdW": -3.84, "RPBE": -3.22}, "in_rev-vdW-DF2": {"copies_by_their_bonds": {"O to 2 Si": 6, "O to 1 Si and 2 Ta": 6, "O to 2 Si and 1 Ta": 3, "O to 1 Si and 1 Ta": 3}, "bonds_to_the_slab_Å": {"O–Si": "1.58 to 1.75", "O–Ta": "2.06 to 2.33"}, "to_the_nearest_other_copy_Å": "2.41 to 2.95", "copies_under_a_slab_atom": 1, "mean_bader_charge_e": -1.52, "work_function_eV": 5.51, "largest_move_of_a_slab_atom_Å": 1.04, "the_last_copy_is_bonded": "O to 1 Si and 2 Ta", "the_last_copy's_wavenumbers_cm-1": "312 405 694", "structure_Å": "O 6.69 9.96 0.10; O 12.32 1.57 1.18; O 12.52 4.25 0.86; O 7.66 5.24 1.37; O 9.00 9.98 1.20; O 5.63 6.95 0.60; O 3.34 6.38 0.15; O -0.14 10.00 0.27; O 8.01 7.34 -0.23; O 4.75 3.81 -0.15; O 0.34 2.66 0.21; O 1.49 0.11 -0.19; O -3.01 8.77 1.49; O 10.87 6.36 0.40; O 1.26 5.00 0.85; O -0.82 7.36 1.06; O 9.95 3.86 0.92; O 7.50 2.66 0.44"}}, {"copies": 21, "per_nm²": 13.8, "mean_of_all_copies_eV": {"rev-vdW-DF2": -3.82, "r²SCAN+rVV10": -3.98, "optB88-vdW": -3.94, "RPBE": -3.3}, "in_rev-vdW-DF2": {"copies_by_their_bonds": {"O to 2 Si": 9, "O to 1 Si and 2 Ta": 6, "O to 2 Si and 1 Ta": 3, "O to 1 Si and 1 Ta": 3}, "bonds_to_the_slab_Å": {"O–Si": "1.61 to 1.73", "O–Ta": "2.00 to 2.38"}, "to_the_nearest_other_copy_Å": "2.57 to 2.73", "copies_under_a_slab_atom": 3, "mean_bader_charge_e": -1.53, "work_function_eV": 5.79, "largest_move_of_a_slab_atom_Å": 1.22, "the_last_copy_is_bonded": "O to 2 Si", "the_last_copy's_wavenumbers_cm-1": "278 593 794", "structure_Å": "O 6.89 9.93 0.18; O -2.77 8.63 1.42; O 1.57 0.10 -0.19; O 12.50 1.58 1.22; O 7.99 7.24 -0.18; O 0.41 2.88 0.18; O 10.95 6.36 0.30; O 4.58 8.78 1.13; O 9.36 0.79 0.87; O -0.32 9.74 0.38; O 8.22 5.17 1.45; O 5.05 1.52 1.35; O 3.51 6.47 0.13; O 4.79 3.70 -0.17; O 7.77 2.87 0.32; O 6.95 -0.20 0.49; O 1.37 5.24 1.22; O 5.87 6.44 1.21; O 12.40 4.19 0.85; O 2.73 2.92 1.30; O 9.21 9.96 1.27"}}, {"copies": 24, "per_nm²": 15.7, "mean_of_all_copies_eV": {"rev-vdW-DF2": -3.77, "r²SCAN+rVV10": -3.94, "optB88-vdW": -3.89, "RPBE": -3.26}, "in_rev-vdW-DF2": {"copies_by_their_bonds": {"O to 2 Si": 9, "O to 1 Si and 2 Ta": 6, "O to 2 Si and 1 Ta": 5, "O to 1 Si and 1 Ta": 4}, "bonds_to_the_slab_Å": {"O–Si": "1.57 to 1.89", "O–Ta": "2.01 to 2.40"}, "to_the_nearest_other_copy_Å": "2.31 to 2.72", "copies_under_a_slab_atom": 5, "mean_bader_charge_e": -1.53, "work_function_eV": 5.71, "largest_move_of_a_slab_atom_Å": 1.52, "the_last_copy_is_bonded": "O to 2 Si and 1 Ta", "the_last_copy's_wavenumbers_cm-1": "357 418 610", "structure_Å": "O 1.29 7.64 0.77; O -2.85 8.65 1.44; O 10.88 6.36 0.34; O -0.35 9.73 0.35; O -1.74 4.28 0.73; O 1.50 5.07 1.29; O 1.57 0.10 -0.22; O 0.50 2.79 0.20; O 3.71 6.39 0.22; O 9.90 3.93 0.88; O 9.18 10.02 1.25; O 5.28 1.37 1.23; O 8.12 7.51 0.16; O 4.48 8.87 1.08; O 2.87 2.76 1.30; O 8.13 5.38 2.20; O 7.33 5.12 0.05; O 9.19 0.83 0.95; O 4.83 3.65 -0.19; O 5.90 6.82 1.60; O 6.81 10.03 0.21; O 12.51 1.66 1.22; O 7.54 2.83 0.49; O 6.98 -0.59 -0.07"}}, {"copies": 28, "per_nm²": 18.3, "mean_of_all_copies_eV": {"rev-vdW-DF2": -3.68, "r²SCAN+rVV10": -3.86, "optB88-vdW": -3.8, "RPBE": -3.16}, "in_rev-vdW-DF2": {"copies_by_their_bonds": {"O to 2 Si": 9, "O to 2 Si and 1 Ta": 6, "O to 1 Si and 2 Ta": 6, "O to 1 Si and 1 Ta": 6, "O to 2 Si and 2 Ta": 1}, "bonds_to_the_slab_Å": {"O–Si": "1.58 to 1.88", "O–Ta": "1.99 to 2.49"}, "to_the_nearest_other_copy_Å": "2.30 to 2.67", "copies_under_a_slab_atom": 9, "mean_bader_charge_e": -1.53, "work_function_eV": 5.55, "largest_move_of_a_slab_atom_Å": 1.54, "the_last_copy_is_bonded": "O to 2 Si", "the_last_copy's_wavenumbers_cm-1": "276 643 748", "structure_Å": "O 3.74 6.54 0.25; O 8.13 7.49 0.16; O 7.34 5.11 0.07; O 8.15 5.29 2.21; O 4.89 3.97 -0.04; O 6.99 10.03 0.23; O 7.38 2.76 0.50; O 2.75 3.39 1.55; O 1.49 8.05 0.68; O 9.19 10.37 1.60; O 10.64 6.32 0.58; O 1.29 5.49 1.19; O 9.80 3.79 0.77; O 9.42 0.89 0.60; O -3.71 8.63 0.06; O 4.75 1.68 1.62; O 6.92 0.13 1.19; O 3.34 2.07 -0.60; O -2.94 8.87 2.21; O 0.48 2.98 0.27; O -1.80 4.39 0.78; O -0.44 9.91 0.62; O -1.23 7.36 0.85; O 5.45 0.76 -0.76; O 12.43 1.80 1.17; O 1.65 0.31 0.07; O 5.97 6.82 1.63; O 4.62 8.97 1.18"}}, {"copies": 30, "per_nm²": 19.6, "mean_of_all_copies_eV": {"rev-vdW-DF2": -3.68, "r²SCAN+rVV10": -3.86, "optB88-vdW": -3.81, "RPBE": -3.16}, "in_rev-vdW-DF2": {"copies_by_their_bonds": {"O to 2 Si": 9, "O to 2 Si and 1 Ta": 8, "O to 1 Si and 1 Ta": 8, "O to 1 Si and 2 Ta": 5}, "bonds_to_the_slab_Å": {"O–Si": "1.57 to 2.25", "O–Ta": "1.88 to 2.54"}, "to_the_nearest_other_copy_Å": "2.32 to 2.69", "copies_under_a_slab_atom": 11, "mean_bader_charge_e": -1.52, "work_function_eV": 5.4, "largest_move_of_a_slab_atom_Å": 1.64, "the_last_copy_is_bonded": "O to 2 Si and 1 Ta", "the_last_copy's_wavenumbers_cm-1": "301 414 793", "structure_Å": "O 3.71 6.48 0.25; O -1.13 7.56 0.85; O -1.81 4.57 1.18; O 4.88 4.06 0.04; O 3.74 1.97 -0.56; O 12.49 1.79 1.39; O 3.29 9.95 -0.35; O -0.23 10.14 0.37; O 10.75 6.47 0.66; O 6.04 6.35 1.53; O 4.94 8.64 1.45; O 4.73 1.83 1.82; O 1.76 0.45 0.15; O -2.73 9.04 2.25; O 12.24 3.11 -0.80; O -3.76 8.75 0.19; O 10.04 3.67 0.63; O 7.50 4.52 0.35; O 6.29 1.29 -0.22; O 8.08 2.47 1.88; O 8.55 5.34 2.26; O 6.67 0.05 1.95; O 8.11 7.21 0.11; O 9.41 10.58 1.84; O 9.89 0.44 1.14; O 7.36 9.86 0.41; O 2.64 3.33 1.48; O 1.53 8.06 0.69; O 1.27 5.47 1.13; O 0.35 3.03 0.28"}}], "denser_layers": "With 31 copies PET-MAD's relaxations left no such layer: two copies came within bonding distance (21 starts); one of the slab's atoms left its site (11 starts). DFT didn't try that count. So the last row is where the search ended, and a real layer may saturate before or after it.", "whether_the_methods_agree_on_further_copies": {"margin_eV": 0.05, "on_each_member's_sign": {"agree": 2, "disagree": 0}, "on_each_pair's_order": {"agree": 0, "disagree": 0, "too_close_to_tell": 1}}, "doubts": ["Some of these results are doubtful; see the notes after them."], "notes_on_the_results": {"doubts": ["With 9, 12, 15, 18, 21, 24, 28, 30 in the cell, atoms of the slab move by up to 1.6 Å, which the listed structures don't show. So those energies include a lifting of atoms or a rebuilding of the face, which wasn't searched for itself. They can lie several eV a cell above the lowest, so no further copy's energy is listed between such a row and the next."]}, "run_times": ["a search for a fragment's layers with the learned potential PET-MAD (120 atoms): 5,534 s on 16 vCPUs (AMD EPYC).", "anneals by molecular dynamics, and relaxations with a learned potential, and not DFT, 10 runs (88 to 117 atoms): 104 to 139 s each on one shared H100.", "relaxations with a learned potential, and not DFT, 10 runs (88 to 117 atoms): 1 to 3 s each on one shared H100.", "rev-vdW-DF2 relaxation of a slab in our DFT code, 40 runs (87 to 117 atoms): 36 to 461 s each on 16 vCPUs (AMD EPYC, Intel Xeon).", "rev-vdW-DF2 single point on a slab in our DFT code, with a search for lower electronic states, 12 runs (87 to 117 atoms): 24 to 734 s each on 16 vCPUs (AMD EPYC, Intel Xeon).", "r²SCAN+rVV10 single point on a slab in our DFT code, with a search for lower electronic states, 11 runs (87 to 117 atoms): 109 to 371 s each on 16 vCPUs (AMD EPYC).", "optB88-vdW single point on a slab in our DFT code, with a search for lower electronic states, 11 runs (87 to 117 atoms): 45 to 234 s each on 16 vCPUs (AMD EPYC, Intel Xeon).", "RPBE single point on a slab in our DFT code, with a search for lower electronic states, 11 runs (87 to 117 atoms): 39 to 96 s each on 16 vCPUs (AMD EPYC, Intel Xeon).", "rev-vdW-DF2 force constants of an adsorbate by finite differences in our DFT code, 10 runs (88 to 117 atoms): 132 to 216 s each on 16 vCPUs (AMD EPYC)."]}